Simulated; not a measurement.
{"formula": "BaPd", "space_group": "Pnma", "property": "optical response and colour of a metal", "method": {"name": "r²SCAN", "program": "dft", "known_error": "In our tests on 21 metals, its reflectance near 633 nm missed the measured one by 4 percentage points in the median, but by 19 to 28 in copper, TiN and AuAl₂, and in an earlier test by 38 in VN."}, "notes": ["The spectrum is that of independent particles, without local fields or spin–orbit coupling. The free electrons' damping isn't calculated, but taken as 0.1 eV. The transitions between bands are smeared by 0.1 eV, and their lifetimes, which would smooth peaks and dips, are left out.", "A reflectance is a flat surface's at normal incidence, and the colour is that of its mirror reflection in daylight. They and ε are means over polarisations. The film is free-standing and has that mean ε, and the sunlight is AM1.5G. The sphere is far smaller than the wavelength, and a value for a range is a mean over photon energy. The dip is the lowest clear local minimum from 390 to 750 nm, and its place is only rough."], "caution": "Some of these results are doubtful; see the notes after them.", "values": {"unscreened_plasma_energy_of_free_electrons_eV": null, "polarisation_of_plasmon_and_onset": "none, as they are those of the mean ε", "lowest_plasmon_eV": null, "interband_onset_eV": null, "reflectance_percent": {"450 nm": 42, "550 nm": 41, "633 nm": 41, "650 nm": 41}, "permittivity_at_633_nm": {"ε1": 3.2, "ε2": 11}, "dip_in_reflectance": {"wavelength_nm": 420, "reflectance_percent": 39}, "interband_ε2": {"0.5 eV": 33, "0.75 eV": 33, "1 eV": 33, "1.25 eV": 21, "1.5 eV": 15, "2 eV": 11, "3 eV": 11, "5 eV": 3.7}, "colour_CIELAB": {"L*": 70, "a*": 0, "b*": 0, "C*": 1}, "sunlight_absorbed_by_an_opaque_piece_percent": 52, "daylight_through_a_10_nm_film_percent": 37, "width_of_hyperbolic_range_eV": 0.0, "absorption_of_a_small_sphere_in_water_um2_per_um3": {"400 to 700 nm": 18, "700 to 1350 nm": 7.0}, "mean_interband_ε2_from_800_to_2500_nm": 27}, "structure": {"cell": {"a": 8.356, "b": 4.68, "c": 6.252}, "sites": [["Ba", "4c", 0.1838, 0.25, 0.1303], ["Pd", "4c", 0.0354, 0.25, 0.6227]], "relaxed_in": "r²SCAN", "starting_structure": "a calculated one from the Alexandria database"}, "ground_state": {"method": "r²SCAN", "program": "dft", "energy_above_hull_meV_per_atom": 23, "magnetic_order": "none"}, "notes_on_the_results": {"notes": ["In this method it is a semimetal, whose few free carriers depend on how the Fermi level is smeared. Their plasma energy comes out about 1.2 eV (1.1 along a, 1.4 along b and 1.2 along c), which is too rough to count as a value, and the plasmon gets none either.", "Up to 8 eV, the mean ε₂ of the transitions between bands has a local peak of 36 at 0.9 eV. It is already over 1 at 0.3 eV, the lowest energy that is looked at, so no onset is given.", "At 633 nm, by axis, ε is 5.3 + 11i along a, −1.1 + 13i along b and 5.3 + 10i along c. Depending on the polarisation, it reflects 38% along a, 48% along b and 37% along c, a contrast of 11 points.", "The absorption of a small sphere of it in water has no strong, clear peak between 0.5 and 5 eV, but rises to 126 μm² per μm³ by 5 eV. The sphere's plasmon needs ε₁ near −3.5 and a small ε₂.", "From 1.09 eV to 2.82 eV, ε₁ is negative for one polarisation and positive for another, and that is the widest of several such stretches. But to count as hyperbolic it has to be larger in size than ε₂ in both, and no such range is 0.05 eV wide. Within that stretch it comes nearest at 1.32 eV, where ε is 7.7 + 13i along a, −12 + 25i along b and 3.5 + 16i along c.", "The remaining notes are on the crystal's structure and ground state.", "The crystal lies 23 meV per atom above another structure of this formula, one from the Materials Project in space group P6_3/mmc.", "Another structure of this formula, one from the Materials Project in space group Cmcm, lies 15 meV per atom below the crystal."]}, "run_times": {"this_property": ["r²SCAN single point with independent-particle optics (8 atoms, 240 k-points, 120-point k-mesh for the optics, 164 bands, k·p interpolation between the k-points): 2.2 min on 4 vCPUs (Intel Xeon)."]}}